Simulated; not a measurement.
{"formula": "V3AsN", "space_group": "Cmcm", "property": "barrier to an atom's migration", "of": {"atom": "N", "mechanism": "vacancy", "path": "the easiest"}, "method": {"name": "r²SCAN in a supercell, on paths from nudged elastic bands in the learned potential PET-OMat", "program": "The DFT code, with UPET 0.3.1 and ASE 3.30 for the paths", "known_error": ""}, "notes": ["The barrier is the least energy, above the lowest form of one isolated vacancy, at which the hops that were found join into an endless path. The energy to make the vacancy, its binding to other defects, and zero-point motion are left out.", "The supercell has 60 atoms and repeats every 9.7 Å, with the crystal's lattice held. The vacancy is neutral, since the crystal is a metal.", "The potential's own figures and the size corrections come from structures that the learned potential PET-OMat relaxed and DFT didn't. The potential was trained on PBE.", "Each energy has its own size correction, for the strain between the defect and its periodic copies, which the potential finds in a cell of 300 atoms.", "PET-OMat takes no spins as input, and learned mostly from parallel ones.", "The search follows a limited number of forms and hops, and can miss a lower path.", "Fixed settings of the search for hops, unless a run says otherwise: BFGS relaxes the defect's forms to 0.015 eV/Å or for 150 steps, whichever comes first. Each hop is first relaxed halfway along, in up to 5 of the roomiest ways past the atoms in between. Only hops that may bear on a barrier, and a few more, get a band, by one of those ways. Another way gets one only if its middle lies below that band's top, so a lower way can be missed. A band starts with 5 to 9 images between its ends, and has springs of 1 eV/Å² and the improved tangent. FIRE moves it to 0.3 eV/Å or for 25 steps, and then, with its top image climbing and looser limits for the others, to 0.04 eV/Å or for 80 steps. A band that passes a resting place is split there. A top image that hasn't settled is then moved on its own, by BFGS. A hop is given up if its ends relax to other places, if over 0.12 eV/Å is left on its top image, or if an atom jumps over 2.2 Å between images. In a larger cell BFGS relaxes each form and saddle to 0.01 eV/Å or for 110 steps, with a saddle kept from moving along its unstable mode, or along its band if none is found. It counts as lost there if its fastest atom's distance to one of its 4 nearest neighbours changes by over 0.3 Å. Any band still running 120 minutes into the search is stopped, and so is any relaxation at 180 minutes.", "Fixed settings of the denser bands in PET-OMat: up to 12 hops that still have no saddle, and may decide the easiest path or the barrier that was asked for, get such bands from two starts, and keep the lower. Those have 7 to 35 images between their ends, whatever number the run has set, and springs of 5 eV/Å². FIRE moves them whole for up to 250 steps, and only then do their top images climb, by BFGS. They are given up 220 minutes into the search, and in this potential the search's other two limits on time are 180 minutes longer than usual.", "Fixed settings of DFT's correction of a hop: it takes up to 10 quasi-Newton steps, which start from the potential's force constants and move no atom over 0.2 Å. They end once the next is predicted to change the energy by under 0.02 eV, or 0.06 after the last that is allowed, and that change is added. A saddle whose first forces reach 0.15 eV/Å (rms) is also tested by a step off it, if any step is left.", "The remaining notes are on the crystal's structure and ground state.", "r²SCAN can give a metal moments that are too large, or that the real one lacks, and can choose the wrong order."], "values": {"barrier_eV": 2.19, "path_crosses_the_crystal": "along a", "hops_calculated_in_DFT": [{"between": "two N sites", "length_Å": 3.24, "direction": "along a", "saddle_above_the_lowest_form_eV": 2.19}], "neighbours_of_the_moving_atom": {"at_the_limiting_saddle": "4 V at 1.79 to 2.00 Å", "nearest_other_atom_there": "V at 2.78 Å", "nearest_V_there_had_they_not_moved": "1.35 to 2.23 Å", "nearest_V_when_it_is_on_its_lattice_site": "6 at 1.92 to 2.05 Å"}, "size_correction_in_the_barrier_eV": -0.09, "by_the_learned_potential_alone": {"barrier_eV": 2.05, "energies_along_the_limiting_hop_without_size_correction_eV": [0.01, 0.5, 1.65, 2.14, 1.45, 1.83, 2.09, 1.81, 1.65, 1.85, 2.09, 1.81, 1.45, 1.81, 2.13, 1.03, 0.01], "limiting_hop_bows_by_Å": 1.3}}, "structure": {"cell": {"a": 3.239, "b": 9.996, "c": 7.494}, "sites": [["V", "4c", 0, 0.0435, 0.25], ["V", "8f", 0, 0.3799, 0.0519], ["As", "4c", 0, 0.7412, 0.25], ["N", "4a", 0, 0, 0]], "relaxed_in": "r²SCAN", "starting_structure": "a calculated one from the Materials Project"}, "ground_state": {"method": "r²SCAN", "program": "dft", "energy_above_hull_meV_per_atom": 61, "magnetic_order": "antiferromagnetic"}, "notes_on_the_results": {"notes": ["In the potential, and before any correction for the cell's size, the limiting hop has a resting place on the way, 0.69 eV below the saddle.", "The supercell's net moment is 0.0 μB with the vacancy at rest, and 0.4 at the saddle. Each was started from one pattern of spins, and other states of the spins or orbitals, which weren't searched, could shift the barrier.", "On the potential's vacancy and saddle, r²SCAN found forces of 0.19 eV/Å (rms). Relaxing them in r²SCAN moved atoms by up to 0.13 Å. That took 2 steps for the vacancy and 3 steps for the saddle.", "Of 4 candidate hops, the potential has a finished band for 3. With no correction for the cell's size, it has the limiting hop's top at 2.14 eV. The lowest hops that this calculation left to the potential are one of 4.95 Å along ⟨201⟩, with its top at 3.46 eV; one of 5.25 Å along ⟨110⟩, at 4.92 eV. Those with no finished band include one of 3.75 Å along c, whose roughly relaxed middle lies at 2.97 eV.", "Joining hops into one network in all three directions takes 4.99 eV, by a calculation that rests partly on structures which only the potential relaxed.", "In the supercell the potential has 2.14 eV for the saddle that limits its own easiest path, and on the same structures, with no atom moved, a second potential, MACE-MPA-0, has 1.56 eV."]}, "run_times": {"this_property": ["The learned potential PET-OMat, relaxations and nudged elastic bands for a vacancy's hops, then single points of the smaller cell in MACE-MPA-0 (59 atoms, at least 3 paths, minima and saddles relaxed again with 299 atoms): 8.7 min on 16 vCPUs (AMD EPYC).", "The learned potential PET-OMat, finite-difference Hessian to precondition DFT's steps, 2 runs (59 atoms): 31 to 32 s each on 4 vCPUs (AMD EPYC).", "r²SCAN single point, 8 runs (59 atoms, 72 k-points, spin-polarised): 4.3 to 24 min each on 16 vCPUs, summing to 85 min.", "Together these used 25 vCPU-hours."]}}